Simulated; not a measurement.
{"formula": "CaLaCoO4", "space_group": "I4mm", "property": "relaxed structure and formation energy", "method": {"name": "r²SCAN+U (U = 2.3 eV on Co)", "program": "dft", "known_error": "On oxides and halides with a U in our tests, it missed measured formation enthalpies by 0.03 eV per atom and volumes by 1% on average. Its competing phases and elements may have used any of our builds. Put on one zero, their energies agreed within 0.13 meV per atom in nine of ten, but about one magnetic run in fifty ended in another state."}, "notes": ["A learned potential took the relaxation's first steps, and DFT finished it. No distortion of lower symmetry was looked for, except any that an order of spins or orbitals brings, so the crystal may be unstable against one.", "The hull is built from a list of measured and predicted phases of these elements, in the same method. Most of those were relaxed by a learned potential and then loosely by DFT, which in a few left the potential's cell as it was.", "The energies of the metals with a U, and of O₂, F₂ and Cl₂, each have a shift that is fitted to measured formation enthalpies.", "A label such as O1 counts that element's sites, in the structure's order.", "The formation energy is relative to fcc Ca, double hcp La, Co's fitted energy and O₂'s fitted energy.", "Our list of phases has no other structure of this formula, so none was compared.", "In a compound of low-spin Fe, Co or Ni without moments, the gap in r²SCAN+U can be too wide as well as too narrow."], "structure": {"cell": {"a": 3.758, "c": 12.005}, "sites": [["Ca", "2a", 0, 0, 0], ["La", "2a", 0, 0, 0.2791], ["Co", "2a", 0, 0, 0.6307], ["O", "2a", 0, 0, 0.4728], ["O", "2a", 0, 0, 0.8031], ["O", "4b", 0, 0.5, 0.1372]], "relaxed_in": "r²SCAN+U (U = 2.3 eV on Co)", "before_relaxation": {"source": "a calculated one from the Alexandria database", "space_group": "I4mm", "cell": {"a": 3.816, "c": 12.228}, "sites": [["Ca", "2a", 0, 0, 0], ["La", "2a", 0, 0, 0.2827], ["Co", "2a", 0, 0, 0.6342], ["O", "2a", 0, 0, 0.4692], ["O", "2a", 0, 0, 0.8094], ["O", "4b", 0, 0.5, 0.1396]]}}, "values": {"formation_energy_eV_per_atom": -2.732, "energy_above_hull_meV_per_atom": 27, "band_gap_eV": 1.48, "gap_is_direct": false, "least_direct_gap_eV": 1.9, "density_g_per_cm3": 5.91, "volume_Å3_per_atom": 12.11, "magnetic_order": "none", "dimensions_of_bonding": 3, "is_polar": true, "nearest_neighbours_Å": {"Co–O": 1.88, "La–O": 2.32, "Ca–O": 2.36}, "neighbours": {"Ca": "9 O (1 at 2.36, 4 at 2.50 and 4 at 2.68 Å)", "La": "9 O (1 at 2.32, 4 at 2.54 and 4 at 2.67 Å)", "Co": "6 O (4 at 1.88, 1 at 1.90 and 1 at 2.07 Å) [CoO₆ octahedron, uneven bonds]", "O1": "1 Co at 1.90 Å, 1 La at 2.32 Å and 4 Ca at 2.68 Å", "O2": "1 Co at 2.07 Å, 1 Ca at 2.36 Å and 4 La at 2.67 Å", "O3": "2 Co at 1.88 Å (175° apart), 2 Ca at 2.50 Å and 2 La at 2.54 Å"}, "shortest_distances_of_other_pairs_Å": {"Ca–Co": 3.09, "La–Co": 3.2, "Ca–La": 3.35, "Ca–Ca": 3.76, "La–La": 3.76, "Co–Co": 3.76}, "lowest_mixture_of_other_formulas": [{"formula": "LaCoO3", "space_group": "R-3c", "share_of_atoms": 0.714, "formation_energy_eV_per_atom": -2.546, "structure_is_from": "the Materials Project"}, {"formula": "CaO", "space_group": "Fm-3m", "share_of_atoms": 0.286, "formation_energy_eV_per_atom": -3.293, "structure_is_from": "the Materials Project"}], "energy_above_that_mixture_meV_per_atom": 27}, "notes_on_the_results": {"notes": ["Through its 9 O, Ca shares faces with 4 Ca, 1 La and 4 Co, edges with 4 La, and corners with 4 Ca, 4 La and 1 Co. Through its 9 O, La shares faces with 1 Ca, 4 La and 4 Co, edges with 4 Ca, and corners with 4 Ca, 4 La and 1 Co. Through its 6 O, Co shares faces with 4 Ca and 4 La, and corners with 1 Ca, 1 La and 4 Co (Co–O–Co 175°).", "This is the lowest state found from five collinear starts. With the two compared states relaxed and with the full k-points, this state lies 220 meV per Co below parallel spins. Of the final runs with clear moments, the lowest is antiferromagnetic, with moments of up to 2.9 μB, and lies 159 meV per Co above the ground state.", "Occupations of the d shells' natural orbitals, out of 1 for each spin, with U = 2.3 eV on Co: Co, 0.99 × 3, 0.34, 0.31 in both spins.", "A run that starts from free atoms' orbitals, with high parallel spins, ends instead in a metal with moments of 1.9 μB. That lies 49 meV per atom above the lowest state that a search of the orbitals finds, with both on a starting guess that a learned potential had relaxed and DFT hadn't.", "The band gap is indirect, from the zone-boundary point k = (0.5, 0.5, 0) to the zone-boundary point k = (0, 0, 1). The least direct gap lies at the zone-boundary point k = (0, 0, 1). Here k is in the reciprocal axes of the conventional cell."]}, "run_times": {"relaxation_and_ground_state": ["The learned potential PET-OMat, first guess at the structure, which DFT may not use (7 atoms): 9 s on 4 vCPUs (AMD EPYC).", "r²SCAN+U single point, 18 runs: from 6 s (7 atoms, 100 k-points, light settings) to 43 s (14 atoms, 200 k-points, spin-polarised) on 4 vCPUs (AMD EPYC), summing to 4.9 min.", "r²SCAN+U single point (14 atoms, 144 k-points, spin-polarised, light settings): 15 s on 16 vCPUs (AMD EPYC).", "r²SCAN+U search for the lowest filling of the orbitals, 2 runs (7 atoms, 32 k-points, spin-polarised, light settings): 2.8 to 3.0 min each on 4 vCPUs (AMD EPYC).", "r²SCAN+U relaxation (7 atoms, 100 k-points, 6 steps): 9 s on 4 vCPUs (AMD EPYC).", "r²SCAN+U relaxation, 2 runs (spin-polarised, 7 steps): 12 s (14 atoms, 48 k-points) and 20 s (7 atoms, 400 k-points) on 16 vCPUs (AMD EPYC).", "r²SCAN+U single point with band energies, 2 runs (7 atoms, 512 k-points): 13 s (bands at 27 k-points) and 15 s (bands at 87 k-points) on 4 vCPUs (AMD EPYC).", "Together these used 59 vCPU-minutes."]}}